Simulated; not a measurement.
{"formula": "Cs2RbAu3", "space_group": "P4/mmm", "property": "effective masses", "method": {"name": "r²SCAN without spin–orbit coupling or phonons, as the bare bands' conductivity masses, averaged over each edge's carriers at 300 K", "program": "The DFT code and BoltzTraP2 26.3.1", "known_error": "In our tests against HSE06 with spin–orbit coupling, r²SCAN's mean masses were 8% off for the electrons of 12 semiconductors and 13% off for the holes of nine, which were mostly too light."}, "notes": ["A carrier's mass is the harmonic mean over directions.", "The distance to the next band is the least at one k-point, among the states within 0.1 eV of the edge.", "Spin–orbit coupling on its heavy atoms can change the masses markedly.", "The remaining notes are on the crystal's structure and ground state.", "In an intermetallic compound, boride, carbide or silicide of a transition metal, the gap in r²SCAN can be too wide as well as too narrow."], "values": {"electron_mass_mₑ": 0.27, "electron_masses_by_direction_mₑ": {"in the ab plane": 0.23, "along c": 0.41}, "electron_density_of_states_mass_mₑ": 0.52, "effective_density_of_conduction_states_at_300_K_per_cm3": 9.4e+18, "conduction_bottom_at": "X", "distance_to_the_next_conduction_band_eV": 1.05, "hole_mass_mₑ": 0.22, "hole_masses_by_direction_mₑ": {"in the ab plane": 0.23, "along c": 0.21}, "hole_density_of_states_mass_mₑ": 0.21, "effective_density_of_valence_states_at_300_K_per_cm3": 2.4e+18, "valence_top_at": "A", "distance_to_the_next_valence_band_eV": 0.97}, "structure": {"cell": {"a": 4.218, "c": 12.606}, "sites": [["Cs", "2g", 0, 0, 0.3281], ["Rb", "1a", 0, 0, 0], ["Au", "1d", 0.5, 0.5, 0.5], ["Au", "2h", 0.5, 0.5, 0.1524]], "relaxed_in": "r²SCAN", "starting_structure": "a calculated one from the Alexandria database"}, "ground_state": {"method": "r²SCAN", "program": "dft", "energy_above_hull_meV_per_atom": 13, "magnetic_order": "none"}, "run_times": {"this_property": ["r²SCAN single point with band energies, 2 runs (6 atoms, 50 k-points): 7 s (bands at 40 k-points) and 18 s (bands at 103 k-points) on 4 vCPUs (Intel Xeon).", "r²SCAN single point with band energies, 4 runs (6 atoms, 50 k-points): from 7 s (bands at 184 k-points) to 9 s (bands at 320 k-points) on 16 vCPUs (Intel Xeon), summing to 34 s.", "BoltzTraP2, band interpolation and Boltzmann transport (6 atoms, 2 bands, 533 irreducible k-points): 11 s on 4 vCPUs (Intel Xeon).", "Together these used 11 vCPU-minutes."]}}